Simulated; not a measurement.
{"formula": "In8As7P", "space_group": "F-43m", "property": "orbital make-up of the electronic states", "method": {"name": "r²SCAN+rVV10, with Löwdin's projections of the states", "program": "our DFT code", "known_error": "In our tests on 61 crystals, our DFT code and VASP agreed within 0.05 eV on a centre and 1 point on a share nine times in ten, but another choice of orbitals often changes a share by 10 to 60% of itself, and typically moves a centre by 0.1 eV, or by 0.3 for an early metal's d and 0.7 for a metal's p."}, "notes": ["Our DFT code projects the states on free atoms' orbitals, made orthogonal by Löwdin's method, and our own script averages over energy, so counts and shares are approximate.", "A shell's centre is the mean energy of the middle 80% of its filled states, over all its element's atoms, and its marks are the means around their 10% and 90% points. Its count includes its share of the bonds, so a formally empty shell has one too.", "Energies are from the valence-band top, and states are counted down to −17 eV. A shell may have gaps between its marks, so its centre is a mean and needn't be a level. Weight in a distant band can pull a mark far out, and the centre too.", "The shares of the highest filled and the lowest empty state are means over any states that are degenerate with them. Those within 0.3 eV can differ, since a flatter band nearby can outweigh that state.", "The rest of the states lies in shells that aren't named, such as most elements' outer s, or in no orbital, as between the atoms.", "These states are calculated without spin–orbit coupling, which would split In 5p."], "caution": "Some of these results are doubtful; see the notes after them.", "structure": {"cell": {"a": 12.114}, "sites": [["In", "16e", 0.1251, 0.1251, 0.1251], ["In", "16e", 0.6228, 0.6228, 0.6228], ["As", "4a", 0, 0, 0], ["As", "24g", 0.5004, 0.25, 0.25], ["P", "4b", 0.5, 0.5, 0.5]], "relaxed_in": "r²SCAN+rVV10", "starting_structure": "an ordered model of a disordered alloy, made by putting other elements into a structure from the Materials Project or the Crystallography Open Database and relaxing it with the learned potential PET-OMat"}, "values": {"filled_shells": {"In 5s": {"electrons_per_atom": 1.0, "centre_eV": -5.9, "lower_mark_eV": -11.0, "upper_mark_eV": -3.2}, "In 5p": {"electrons_per_atom": 1.7, "centre_eV": null, "lower_mark_eV": null, "upper_mark_eV": -1.2}, "As 4s": {"electrons_per_atom": 1.5, "centre_eV": -10.62, "lower_mark_eV": -12.4, "upper_mark_eV": -7.2}, "As 4p": {"electrons_per_atom": 3.8, "centre_eV": -2.55, "lower_mark_eV": -5.5, "upper_mark_eV": -0.8}, "P 3p": {"electrons_per_atom": 3.8, "centre_eV": -2.83, "lower_mark_eV": -5.6, "upper_mark_eV": -1.1}}, "shares_within_0.3_eV_of_the_valence_band_top_percent": {"As 4p": 79, "In 5p": 11, "P 3p": 7, "the rest": 2}, "shares_within_0.3_eV_of_the_conduction_band_bottom_percent": {"In 5s": 54, "As 4s": 26, "As 4p": 9, "In 5p": 2, "P 3p": 1, "the rest": 7}, "shares_of_the_highest_filled_state_percent": {"As 4p": 82, "In 5p": 8, "P 3p": 8, "the rest": 3}, "shares_of_the_lowest_empty_state_percent": {"In 5s": 62, "As 4s": 31, "the rest": 7}}, "ground_state": {"method": "r²SCAN+rVV10", "program": "our DFT code", "energy_above_hull_meV_per_atom": 2, "magnetic_order": "none"}, "notes_on_the_results": {"notes": ["Part of In 5p lies far down, among the s bands, which pull its lower mark down to −10.8 eV, and can pull its centre too, which comes out at −4.15 eV, so neither is given as a value.", "At the conduction-band bottom the band is so light that few k-points lie near it, so the shares within 0.3 eV of it may be off by 10 points.", "The remaining notes are on the crystal's structure and ground state.", "In r²SCAN+rVV10, a gap as narrow as this crystal's is often half the real one, or less."]}, "run_times": {"this_property": ["Our DFT code, r²SCAN+rVV10 single point with density of states (16 atoms, 5×5×5 k-mesh, 8×8×8 k-mesh for the density of states): 23 s on 16 vCPUs (AMD EPYC)."]}}